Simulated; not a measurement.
{"formula": "InSn2Br5", "space_group": "I4/mcm", "property": "band gap", "method": {"name": "HSE06, without phonons or spin–orbit coupling, but for the values that name the coupling", "program": "dft", "known_error": "In our tests on 31 oxides and halides of Zn, Cd, Ga, In, Ge, Sn or Sb, HSE06's gap was nearly always narrower than the measured one, by 0.55 eV on average."}, "notes": ["HSE06's band edges were sought on its k-mesh, at points where the ground state's bands lie at or near their edges, and where its own levels pointed to a narrower gap. So a place that symmetry doesn't fix is usually taken from those bands, and is only rough.", "The change that spin–orbit coupling makes to the gap is from HSE06 made self-consistent with it.", "Coordinates of k are in the reciprocal axes of the conventional cell."], "values": {"band_gap_eV": 2.8, "gap_type": "indirect", "valence_top_at": "near k = (0.63, 0.37, 0.01)", "conduction_bottom_at": "zone-boundary point k = (0, 0, 1)", "least_direct_gap_eV": 2.89, "least_direct_gap_at": "Γ", "band_gap_with_spin_orbit_eV": 2.75, "least_direct_gap_with_spin_orbit_eV": 2.85}, "structure": {"cell": {"a": 8.277, "c": 14.22}, "sites": [["In", "4a", 0, 0, 0.25], ["Sn", "8h", 0.1742, 0.6742, 0], ["Br", "4c", 0, 0, 0], ["Br", "16l", 0.1605, 0.6605, 0.3602]], "relaxed_in": "r²SCAN+rVV10", "starting_structure": "a calculated one from the Materials Project"}, "ground_state": {"method": "r²SCAN+rVV10", "program": "dft", "energy_above_hull_meV_per_atom": 0, "band_gap_eV": 2.35, "band_gap_with_spin_orbit_eV": 2.29, "magnetic_order": "none"}, "run_times": {"this_property": ["HSE06 single point with band energies, 2 runs (16 atoms): 13 s (2×2×2 k-mesh, bands at 1 k-point) and 29 s (3×3×3 k-mesh, bands at 5 k-points) on 16 vCPUs (AMD EPYC).", "HSE06+SOC single point with band energies (16 atoms, 2×2×2 k-mesh, bands at 1 k-point): 41 s on 32 vCPUs (AMD EPYC).", "Together these used 33 vCPU-minutes."]}}